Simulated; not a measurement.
{"formula": "Rb4Nb2Si8O23", "space_group": "P-1", "property": "Bader charges", "method": {"name": "r²SCAN, with Bader's analysis of the density", "program": "our DFT code", "known_error": "In our tests on over 100 crystals, our DFT code's and VASP's mean charges of an element differed by 0.01 e in the median, and by about 0.3 e at most, in perchlorates, where our DFT code's match a calculation with all the electrons."}, "notes": ["Sites are numbered by element in the order of the structure's list, and are given only where an element's atoms differ by 0.05 e or more.", "A Bader charge is not an oxidation state: in a salt it's usually smaller, and in an alloy it also counts how the atoms share the space.", "Our own script averages the atoms' charges, and gives any maximum of the density on a bond between two like atoms of a non-metal or metalloid to those atoms.", "The remaining notes are on the crystal's structure and ground state.", "In a wide-gap oxide of Ti, V, Nb, Ta, Mo or W, the gap in r²SCAN is typically 0 to 15% below the measured edge of absorption, by our tests."], "values": {"mean_charges_e": {"Rb": 0.9, "Nb": 2.92, "Si": 3.34, "O": -1.57}, "charges_of_unlike_sites_e": {"O1": -1.7, "O2": -1.59, "O3": -1.7, "O4": -1.5, "O5": -1.7, "O6": -1.53, "O7": -1.53, "O8": -1.69, "O9": -1.08, "O10": -1.69, "O11": -1.69, "O12": -1.53}, "mean_basin_volumes_Å3": {"Rb": 27.0, "Nb": 9.1, "Si": 2.7, "O": 17.3}}, "structure": {"cell": {"a": 6.919, "b": 7.794, "c": 11.037, "alpha": 76.36, "beta": 89.03, "gamma": 71.54}, "sites": [["Rb", "2i", 0.291, 0.2792, 0.4934], ["Rb", "2i", 0.3147, 0.2225, 0.1475], ["Nb", "2i", 0.2152, 0.7559, 0.6808], ["Si", "2i", 0.0534, 0.3635, 0.7854], ["Si", "2i", 0.1562, 0.7969, 0.9971], ["Si", "2i", 0.1667, 0.8323, 0.368], ["Si", "2i", 0.4995, 0.302, 0.8046], ["O", "1a", 0, 0, 0], ["O", "2i", 0.0243, 0.5712, 0.7124], ["O", "2i", 0.0221, 0.7498, 0.2996], ["O", "2i", 0.0568, 0.0493, 0.3626], ["O", "2i", 0.0711, 0.6412, 0.0869], ["O", "2i", 0.1751, 0.7657, 0.8605], ["O", "2i", 0.2275, 0.7066, 0.5082], ["O", "2i", 0.293, 0.2455, 0.829], ["O", "2i", 0.3734, 0.8975, 0.6484], ["O", "2i", 0.3792, 0.7735, 0.0578], ["O", "2i", 0.3711, 0.821, 0.2881], ["O", "2i", 0.4567, 0.5191, 0.7451]], "relaxed_in": "r²SCAN", "starting_structure": "a measured one from the Crystallography Open Database"}, "ground_state": {"method": "r²SCAN", "program": "our DFT code", "energy_above_hull_meV_per_atom": 0, "magnetic_order": "none"}, "run_times": {"this_property": ["Our DFT code, r²SCAN single point with Bader charges (37 atoms, 80 k-points): 26 s on 16 vCPUs (AMD EPYC)."]}}